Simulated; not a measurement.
{"formula": "C6H16Br4N2Pb", "space_group": "P2_1/c", "property": "spin–orbit splittings at the band edges", "method": {"name": "r²SCAN with spin–orbit coupling", "program": "dft", "known_error": "In our tests on 11 semiconductors with no atom heavier than tellurium, r²SCAN's split-off energies were typically 5% under the measured ones (in Carrier and Wei, arXiv:cond-mat/0403409), while its gaps are usually too narrow, and its spin splittings have had only one test against measurement (Sakano et al., arXiv:1205.3005)."}, "notes": ["The bands, and so the gap, were made self-consistent with spin–orbit coupling, with no atom moved.", "The crystal has an inversion, which with time reversal keeps every level twofold, so no band's spins are split.", "Coordinates of k are in the reciprocal axes of the conventional cell.", "The remaining notes are on the crystal's structure and ground state.", "Without spin–orbit coupling, the gap in r²SCAN+rVV10 of a halide of Tl or Pb is typically about 10% too narrow.", "With spin–orbit coupling a gap in r²SCAN+rVV10 is usually too narrow, so it needn't be nearer the real one than the gap without."], "structure": {"cell": {"a": 12.069, "b": 7.738, "c": 8.389, "beta": 105.53}, "sites": [["N", "4e", 0.2146, 0.0053, 0.6688], ["H", "4e", 0.1426, 0.5479, 0.0897], ["H", "4e", 0.2023, 0.4792, 0.2853], ["H", "4e", 0.2245, 0.1288, 0.6259], ["H", "4e", 0.3055, 0.732, 0.2195], ["H", "4e", 0.3503, 0.0245, 0.4593], ["H", "4e", 0.4185, 0.6864, 0.0113], ["H", "4e", 0.4297, 0.1235, 0.7529], ["H", "4e", 0.5022, 0.5836, 0.3087], ["Pb", "2a", 0, 0, 0], ["C", "4e", 0.3164, 0.6021, 0.1785], ["C", "4e", 0.3817, 0.5731, 0.0531], ["C", "4e", 0.4305, 0.5143, 0.2295], ["Br", "4e", 0.0513, 0.6837, 0.827], ["Br", "4e", 0.2512, 0.0879, 0.0683]], "relaxed_in": "r²SCAN+rVV10", "starting_structure": "a measured one from the Crystallography Open Database"}, "values": {"r²SCAN_gap_without_the_coupling_eV": 2.97, "r²SCAN_gap_with_the_coupling_eV": 2.22, "valence_top_at": "zone-boundary point k = (0.5, 0, 0)", "conduction_bottom_at": "Γ", "valence_spin_splitting_meV": 0, "valence_spin_splitting_coefficient_α_eV_Å": 0, "conduction_spin_splitting_meV": 0, "conduction_spin_splitting_coefficient_α_eV_Å": 0}, "ground_state": {"method": "r²SCAN+rVV10", "program": "dft", "energy_above_hull_meV_per_atom": 137, "magnetic_order": "none"}, "notes_on_the_results": {"notes": ["Without the coupling, neither edge is a threefold level that lies clear of the other bands, so no split-off energy is given."]}, "run_times": {"this_property": ["r²SCAN single point, 2 runs (58 atoms): 8 s (12 k-points) and 20 s (60 k-points) on 16 vCPUs (AMD EPYC).", "r²SCAN single point with band energies, 2 runs (58 atoms, 12 k-points): 11 s (bands at 18 k-points) and 22 s (bands at 59 k-points) on 16 vCPUs (AMD EPYC).", "r²SCAN+SOC single point with band energies (58 atoms, 12 k-points, with a search for the band edges over many further k-points): 29 s on 16 vCPUs (AMD EPYC).", "Together these used 24 vCPU-minutes."]}}